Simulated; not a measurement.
{"formula": "La4Ni2Rh", "space_group": "Fdd2", "property": "electron–phonon coupling and superconductivity", "method": {"name": "Harmonic phonons and their coupling to the electrons by linear response in r²SCAN, without spin–orbit coupling, and then the isotropic Eliashberg equations, with an assumed μ* of 0.13, the conventional value (arXiv:cond-mat/9604124), which we take at the phonons' root mean square energy", "program": "dft", "known_error": "In our tests on 39 superconductors it gave 0.3 to 5.5 times the measured transition temperature, and typically 1.3 times, on 20 its λ was typically 1.5 times the value inferred from experiment, and a few metals that hardly superconduct, or don't, got transitions of up to 12 K."}, "notes": ["The mesh of phonons stands for a supercell 12 Å wide. The electrons' smearing of 0.4 eV, with which the phonons were calculated, can hide a weak charge-density wave. For the sums over the Fermi surface, the phonons and their coupling were interpolated onto a much denser mesh.", "In our test, V and two compounds of Ni got three to five times their measured transitions, and other crystals that are rich in V, Cr or Ni may too.", "Our own script gets the gap at 0 K, which is Δ and not 2Δ, from the isotropic transition by Mitrović's fit, the coherence length from that gap, and the penetration depth from λ and the plasma energy, as means over directions for a crystal without defects."], "caution": "Some of these results are doubtful; see the notes after them.", "structure": {"cell": {"a": 12.398, "b": 12.894, "c": 8.902}, "sites": [["La", "16b", 0.0657, 0.1274, 0], ["La", "16b", 0.1199, 0.4196, 0.8575], ["Ni", "16b", 0.0668, 0.1924, 0.3033], ["Rh", "8a", 0, 0, 0.686]], "relaxed_in": "r²SCAN", "starting_structure": "a calculated one from the Alexandria database"}, "values": {"electron_phonon_coupling_lambda": 1.39, "lambda_by_the_element_that_moves": {"La": 0.81, "Ni": 0.36, "Rh": 0.22}, "three_lowest_branches_share_of_lambda_percent": 16, "most_strongly_coupled_share_of_the_zone_that_gives_half_of_lambda_percent": 47, "superconducting_temperature_K": 8.0, "superconducting_temperature_at_other_mu_star_K": {"0.10": 9.1, "0.16": 7.0}, "superconducting_temperature_anisotropic_K": 8.2, "superconducting_temperature_by_mcmillans_formula_K": 7.6, "superconducting_temperature_by_allen_and_dynes_formula_K": 8.3, "superconducting_gap_meV": 1.5, "gap_spread_percent": 22, "london_penetration_depth_nm": 140, "coherence_length_nm": 13, "sommerfeld_coefficient_with_phonon_enhancement_mJ_per_K2_per_mol_of_formula_units": 38, "states_of_both_spins_at_fermi_level_per_eV_per_atom": 0.97, "plasma_energy_eV": 2.2, "root_mean_square_fermi_speed_1e6_m_per_s": 0.22, "coupling_weighted_logarithmic_mean_phonon_energy_meV": 6.8, "coupling_weighted_root_mean_square_phonon_energy_meV": 8.2, "lambda_times_mean_square_phonon_energy_meV2": 93, "phonon_energy_below_which_half_of_lambda_lies_meV": 6.8, "highest_phonon_energy_meV": 17}, "ground_state": {"method": "r²SCAN", "program": "dft", "energy_above_hull_meV_per_atom": 29, "magnetic_order": "none"}, "notes_on_the_results": {"notes": ["The anisotropic transition temperature is from equations that let the gap vary over the Fermi surface, and follow the density of states away from the Fermi level. At a quarter of that temperature, the middle 90% of the states at the Fermi level have gaps of 1.33 to 1.66 meV, a spread of 22% of their mean.", "With an eighth of the points on the mesh for the Fermi surface, λ comes out 2% lower, and the transition 0.2 K lower. The full mesh's density of states is within 3% of the converged one. The phonons' own mesh wasn't refined. At q = (0, 1, 0), q = (0.5, 0.5, 0.5) and q = (1, 0, 0) in the reciprocal axes of the cell that is given, where a distortion would double the primitive cell, the phonons are merely interpolated, so an instability there could be missed.", "Its λ is over 1.3, and one so large is often overstated. In our test, three compounds with one got about two to four times the λ that measurements give."]}, "run_times": {"this_property": ["r²SCAN single point (14 atoms, 3×3×3 k-mesh): 33 s on 4 vCPUs (Intel Xeon).", "r²SCAN relaxation, 2 runs (14 atoms, 2 steps): 24 s (105 k-points) and 48 s (256 k-points) on 16 vCPUs (Intel Xeon).", "r²SCAN DFPT electron–phonon coupling with its ground state, Boltzmann resistivity and Eliashberg equations (14 atoms, 108 k-points, 4-point q-mesh, 2,048-point fine k- and q-mesh): 3.5 h on 60 vCPUs (Intel Xeon).", "Together these used 211 vCPU-hours."]}}